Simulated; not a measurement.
{"formula": "NaLi3(NH2)4", "space_group": "I-4", "property": "Bader charges", "method": {"name": "r²SCAN, with Bader's analysis of the density", "program": "our DFT code", "known_error": "In our tests on over 100 crystals, our DFT code's and VASP's mean charges of an element differed by 0.01 e in the median, and by about 0.3 e at most, in perchlorates, where our DFT code's match a calculation with all the electrons."}, "notes": ["A Bader charge is not an oxidation state: in a salt it's usually smaller, and in an alloy it also counts how the atoms share the space.", "Our own script averages the atoms' charges, and gives any maximum of the density on a bond between two like atoms of a non-metal or metalloid to those atoms.", "The remaining notes are on the crystal's structure and ground state.", "The gap in r²SCAN is typically 20 to 30% too narrow, by our tests."], "structure": {"cell": {"a": 4.993, "c": 11.474}, "sites": [["Na", "2a", 0, 0, 0], ["Li", "2c", 0, 0.5, 0.25], ["Li", "4e", 0, 0, 0.2386], ["N", "8g", 0.2322, 0.2584, 0.3519], ["H", "8g", 0.0771, 0.6767, 0.6383], ["H", "8g", 0.0958, 0.2566, 0.4184]], "relaxed_in": "r²SCAN", "starting_structure": "a calculated one from the Materials Project"}, "values": {"mean_charges_e": {"Na": 0.84, "Li": 0.88, "N": -1.47, "H": 0.3}, "mean_basin_volumes_Å3": {"Na": 9.9, "Li": 3.2, "N": 20.4, "H": 5.2}}, "ground_state": {"method": "r²SCAN", "program": "our DFT code", "energy_above_hull_meV_per_atom": 0, "magnetic_order": "none"}, "run_times": {"this_property": ["Our DFT code, r²SCAN single point with Bader charges (16 atoms, 256 k-points): 13 s on 4 vCPUs (AMD EPYC)."]}}